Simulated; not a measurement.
{"material": "P6₃/mcm Ti₅Si₃(10-10) on P4/nmm ZrSiS(001)", "family": "joints between two conductors", "design": {"substrate": "ZrSiS", "film": "Ti5Si3", "fit": 1}, "method": "One abrupt interface between two stoichiometric slabs in vacuum, at 0 K, with the film strained to the substrate. Indices are on the axes of each space group's standard setting. Each crystal was relaxed beforehand in r²SCAN+rVV10 in VASP. The learned potential PET-MAD ranked its faces and endings, and with D3 chose the arrangement, and but for magnetic metals and some other magnets set the film's thinning and inner displacements and each slab's far face, which DFT holds as they are. r²SCAN+rVV10 in our DFT code (PAW, 480 eV, dipole correction) relaxed up to 6 Å on each side of the interface, and the same atoms of each slab alone, for up to three pairs of endings. The values are those of the pair with the highest work of separation less the cost of its two cuts, which is the potential's less what the bare slabs gain in DFT.", "check_against_measurements": {"summary": "The works were compared with published values for 30 pairs. The 6 pairs of solid elements, whose values rest on estimated surface energies, were 0.27 J/m² off (root mean square), but the 24 of a metal on a carbide, nitride or boride, mostly measured as liquid drops and then raised by 28% (the median by which the solid metals' calculated surface energies exceed their liquids' measured surface tensions), were 1.3 J/m² too high on average, and their differences hardly beat predicting none (1.15 against 1.26 J/m²). The work functions of 41 faces, nearly all of elements, were 0.31 eV off, and 0.11 eV too low on average. Works between other compounds, and the distance, are unchecked. About a fifth of the library was added after this comparison: most of its magnets, ordered alloys and semimetals, every crystal of over 24 atoms, and those with Pr, Nd or a noble gas.", "properties": {"work of separation": {"bar": "missed, with an error in a change of 1.18 J/m², against a bar of 0.45 and 1.44 for predicting no change", "least_change_taken_as_resolved": "1.45 J/m²"}, "contact potential": {"bar": "missed, with an error in a change of 0.41 eV, against a bar of 0.30 and 0.82 for predicting no change", "least_change_taken_as_resolved": "0.45 eV"}}}, "warnings": ["Nothing tests how far the two crystals would react in time, or whether this interface could be grown. Other faces, endings or oxygen contents can give very different values."], "caution": "Some of these results are doubtful; see the notes after them.", "substrate": {"formula": "ZrSiS", "space_group": "P4/nmm", "lattice_lengths_A": [3.544, 3.544, 8.116], "face": "(001)", "cells_in_the_ending": 1, "outer_planes_before_relaxing": "S, Zr at 0.9 Å", "on_the_relaxed_bare_face": "each element's outermost atom lies at a depth of 0.0 Å for S, 1.0 Å for Zr and 3.2 Å for Si", "bare_work_function_eV": 4.83}, "film": {"formula": "Ti5Si3", "space_group": "P6_3/mcm", "lattice_lengths_A": [7.44, 7.44, 5.104], "face": "(10-10)", "cells_in_the_ending": 1, "outer_planes_before_relaxing": "Ti₂, Ti₂ at 0.5 Å, Si₂ at 0.9 Å, Si₂ at 2.3 Å", "on_the_relaxed_bare_face": "each element's outermost atom lies at a depth of 0.0 Å for Ti and 0.6 Å for Si", "note": "The lattice lengths are the unstrained crystal's, and the bare levels the strained film's.", "bare_work_function_eV": 3.71}, "fit": "2 cells of Ti₅Si₃(10-10) on 6 of ZrSiS(001), with [0001] along [110], in 75.4 Å² and 136 atoms; the film is strained by +1.0% and −1.8% in the plane and +0.0% along its normal", "values": {"work_of_separation_J_per_m2": 2.69, "shortest_distance_across_A": 2.46, "contact_potential_eV": -1.12}, "standard_errors": {}, "definitions": {"work_of_separation_J_per_m2": "The energy to part the interface into two relaxed slabs, with the film still strained.", "shortest_distance_across_A": "The shortest distance between an atom of the substrate and one of the film.", "contact_potential_eV": "The film's work function less the substrate's, on the bare faces that join."}, "search": ["the learned potential PET-MAD, with D3's dispersion, relaxed 30 placings of 3 pairs of endings, and has a work of separation of 2.83 J/m² for this one", "ZrSiS ends, before relaxing and in one cell of its face, in S, Zr at 0.9 Å", "Ti₅Si₃ ends, before relaxing and in one cell of its face, in Ti₂, Ti₂ at 0.5 Å, Si₂ at 0.9 Å, Si₂ at 2.3 Å"], "other_endings": ["in the same DFT with Ti₅Si₃ ending in Ti₂Si₂, Ti₂ at 1.6 Å, Ti₂ at 2.1 Å, Si₂ at 2.5 Å, which ranks 1.26 J/m² behind: contact potential −0.89 eV and work of separation 1.43 J/m², with a bare work function of 3.94 eV for Ti₅Si₃ and Ti–S nearest across (its joined cell's furthest atom, of S, moved 0.25 Å)", "in the same DFT with Ti₅Si₃ ending in Si₂, Ti₂ at 0.4 Å, Ti₂ at 0.9 Å, Ti₂Si₂ at 2.5 Å, which ranks 1.27 J/m² behind: contact potential −0.16 eV and work of separation 1.36 J/m², with a bare work function of 4.66 eV for Ti₅Si₃ and Si–S nearest across (its joined cell's furthest atom, of Si, moved 0.29 Å)"], "bonding": "shortest distance across 2.46 Å (Ti–S, the film's atom first); contacts within 1.17 times their covalent radii and 0.7 Å of both atoms' shortest: Ti–S 15.9 per nm² at 2.46–2.58 Å", "structure": {"cell_A": [[3.544, 3.544, 0.0], [-10.631, 10.631, 0.0], [0.0, 0.0, 40.32]], "symbols": "S Zr Si Si Zr S S Zr Si Si Zr S S Zr Si Si Zr S S Zr Si Si Zr S S Zr Si Si Zr S S Zr Si Si Zr S S Zr Si Si Zr S S Zr Si Si Zr S S Zr Si Si Zr S S Zr Si Si Zr S S Zr Si Si Zr S S Zr Si Si Zr S Ti Ti Si Si Ti Ti Ti Ti Si Si Si Si Ti Ti Ti Ti Ti Ti Si Si Ti Ti Ti Ti Si Si Si Si Ti Ti Ti Ti Ti Ti Si Si Ti Ti Ti Ti Si Si Si Si Ti Ti Ti Ti Ti Ti Si Si Ti Ti Ti Ti Si Si Si Si Ti Ti Ti Ti", "substrate_atoms": 72, "positions_from_the_learned_potential_A": [[-5.31, 7.09, 6.51], [-7.09, 8.86, 7.47], [-3.55, 10.63, 9.63], [-5.32, 8.86, 9.63], [-5.32, 7.09, 11.79], [-7.09, 8.86, 12.67], [-5.32, 7.09, 14.65], [-7.09, 8.86, 15.54], [-7.06, 7.11, 17.71], [-5.29, 8.89, 17.71], [-5.27, 7.15, 19.85], [-6.99, 8.94, 20.89], [-5.31, 10.63, 6.51], [-7.09, 12.41, 7.47], [-7.09, 10.63, 9.63], [-5.32, 12.4, 9.63], [-5.32, 10.63, 11.79], [-7.09, 12.4, 12.67], [-5.32, 10.63, 14.65], [-7.09, 12.4, 15.54], [-7.07, 10.64, 17.71], [-8.85, 8.86, 17.7], [-5.25, 10.67, 19.86], [-7.09, 12.4, 20.8], [-1.77, 3.55, 6.51], [-3.54, 5.32, 7.47], [-0.0, 7.09, 9.63], [-1.77, 5.32, 9.63], [-1.77, 3.54, 11.79], [-3.54, 5.32, 12.67], [-1.77, 3.54, 14.65], [-3.54, 5.32, 15.54], [-0.01, 7.07, 17.7], [-1.78, 5.3, 17.71], [-1.81, 3.48, 19.86], [-3.54, 5.31, 20.79], [-1.77, 7.09, 6.51], [-3.54, 8.86, 7.47], [-3.55, 7.09, 9.63], [-1.77, 8.86, 9.63], [-1.77, 7.09, 11.79], [-3.54, 8.86, 12.67], [-1.77, 7.09, 14.65], [-3.54, 8.86, 15.54], [-3.54, 7.1, 17.7], [-5.31, 5.33, 17.71], [-1.77, 7.09, 19.84], [-3.46, 8.96, 20.9], [-8.86, 10.63, 6.51], [0.0, 1.77, 7.47], [3.54, 3.54, 9.63], [-8.86, 12.4, 9.63], [-8.86, 10.63, 11.79], [-0.0, 1.77, 12.67], [-8.86, 10.63, 14.65], [-0.0, 1.77, 15.54], [3.53, 3.53, 17.71], [1.76, 1.76, 17.7], [-8.86, 10.63, 19.84], [-0.1, 1.69, 20.89], [1.77, 3.55, 6.51], [0.0, 5.32, 7.47], [-0.0, 3.54, 9.63], [1.77, 5.32, 9.63], [1.77, 3.54, 11.79], [-0.0, 5.32, 12.67], [1.77, 3.54, 14.65], [-0.0, 5.32, 15.54], [-0.03, 3.52, 17.71], [1.75, 5.28, 17.71], [1.71, 3.5, 19.86], [-0.08, 5.22, 20.89], [0.46, 6.6, 33.7], [1.3, 2.24, 33.7], [2.34, 4.74, 33.81], [-0.58, 4.1, 33.81], [-6.88, 13.95, 32.23], [-1.99, 5.52, 32.23], [-0.89, 2.65, 31.66], [0.88, 4.42, 31.66], [1.61, 1.91, 31.27], [0.15, 6.93, 31.27], [2.82, 4.26, 29.9], [-1.06, 4.58, 29.9], [-8.86, 10.62, 29.51], [-7.09, 12.39, 29.51], [0.65, 2.88, 28.98], [1.11, 5.96, 28.98], [3.11, 3.97, 27.38], [-1.34, 4.87, 27.38], [-0.31, 7.38, 27.39], [-8.56, 12.09, 27.39], [-2.41, 2.41, 25.84], [0.65, 2.9, 25.84], [-3.54, 5.31, 25.27], [-1.77, 7.08, 25.25], [-1.03, 4.58, 24.87], [-0.73, 0.73, 24.87], [-3.32, 3.42, 23.56], [1.65, 1.99, 23.56], [-0.83, 2.65, 23.08], [0.88, 4.48, 23.08], [-1.93, 5.54, 22.63], [-10.4, 10.46, 22.63], [-4.85, 11.92, 33.7], [-4.02, 7.56, 33.7], [-2.97, 10.05, 33.81], [-5.89, 9.42, 33.81], [-1.56, 8.63, 32.23], [-7.31, 10.83, 32.23], [-6.21, 7.96, 31.66], [-4.44, 9.74, 31.66], [-3.7, 7.23, 31.27], [-5.17, 12.24, 31.27], [-2.5, 9.57, 29.9], [-6.37, 9.9, 29.9], [-3.55, 5.3, 29.51], [-1.78, 7.08, 29.51], [-4.66, 8.2, 28.98], [-4.21, 11.27, 28.98], [-2.21, 9.28, 27.38], [-6.66, 10.18, 27.38], [-5.62, 12.7, 27.39], [-3.24, 6.78, 27.39], [-4.2, 11.25, 25.84], [-4.68, 8.2, 25.84], [-8.86, 10.62, 25.25], [-7.09, 12.4, 25.27], [-6.36, 9.88, 24.87], [-2.51, 9.58, 24.87], [-5.2, 12.17, 23.56], [-3.77, 7.2, 23.55], [-6.26, 7.97, 23.07], [-4.43, 9.68, 23.08], [-7.32, 10.78, 22.63], [-1.61, 8.62, 22.63]], "relaxed_positions_A": [[-5.31, 7.09, 6.51], [-7.09, 8.86, 7.47], [-3.55, 10.63, 9.63], [-5.32, 8.86, 9.63], [-5.32, 7.09, 11.79], [-7.09, 8.86, 12.67], [-5.32, 7.09, 14.65], [-7.09, 8.86, 15.54], [-7.06, 7.11, 17.73], [-5.29, 8.88, 17.73], [-5.28, 7.13, 19.89], [-7.0, 8.94, 20.93], [-5.31, 10.63, 6.51], [-7.09, 12.41, 7.47], [-7.09, 10.63, 9.63], [-5.32, 12.4, 9.63], [-5.32, 10.63, 11.79], [-7.09, 12.4, 12.67], [-5.32, 10.63, 14.65], [-7.09, 12.4, 15.54], [-7.07, 10.64, 17.73], [-8.85, 8.87, 17.72], [-5.27, 10.66, 19.89], [-7.09, 12.4, 20.86], [-1.77, 3.55, 6.51], [-3.54, 5.32, 7.47], [-0.0, 7.09, 9.63], [-1.77, 5.32, 9.63], [-1.77, 3.54, 11.79], [-3.54, 5.32, 12.67], [-1.77, 3.54, 14.65], [-3.54, 5.32, 15.54], [-0.01, 7.07, 17.72], [-1.78, 5.3, 17.73], [-1.8, 3.49, 19.89], [-3.54, 5.31, 20.86], [-1.77, 7.09, 6.51], [-3.54, 8.86, 7.47], [-3.55, 7.09, 9.63], [-1.77, 8.86, 9.63], [-1.77, 7.09, 11.79], [-3.54, 8.86, 12.67], [-1.77, 7.09, 14.65], [-3.54, 8.86, 15.54], [-3.54, 7.1, 17.72], [-5.31, 5.33, 17.73], [-1.77, 7.08, 19.87], [-3.46, 8.94, 20.94], [-8.86, 10.63, 6.51], [0.0, 1.77, 7.47], [3.54, 3.54, 9.63], [-8.86, 12.4, 9.63], [-8.86, 10.63, 11.79], [0.0, 1.77, 12.67], [-8.86, 10.63, 14.65], [0.0, 1.77, 15.54], [3.53, 3.53, 17.73], [1.76, 1.76, 17.72], [-8.86, 10.63, 19.87], [-0.08, 1.68, 20.94], [1.77, 3.55, 6.51], [0.0, 5.32, 7.47], [-0.0, 3.54, 9.63], [1.77, 5.32, 9.63], [1.77, 3.54, 11.79], [0.0, 5.32, 12.67], [1.77, 3.54, 14.65], [0.0, 5.32, 15.54], [-0.02, 3.52, 17.73], [1.75, 5.29, 17.73], [1.72, 3.51, 19.89], [-0.08, 5.23, 20.94], [0.47, 6.6, 33.81], [1.3, 2.24, 33.81], [2.34, 4.74, 33.92], [-0.58, 4.11, 33.92], [-6.87, 13.95, 32.34], [-1.99, 5.52, 32.34], [-0.89, 2.65, 31.77], [0.88, 4.42, 31.77], [1.62, 1.92, 31.38], [0.15, 6.93, 31.38], [2.82, 4.26, 30.01], [-1.05, 4.59, 30.01], [-8.86, 10.62, 29.62], [-7.09, 12.4, 29.62], [0.66, 2.88, 29.09], [1.11, 5.96, 29.09], [3.1, 3.99, 27.48], [-1.32, 4.86, 27.48], [-0.32, 7.38, 27.48], [-8.55, 12.08, 27.48], [-2.42, 2.41, 25.92], [0.65, 2.89, 25.92], [-3.55, 5.31, 25.34], [-1.77, 7.08, 25.31], [-1.03, 4.56, 24.95], [-0.75, 0.73, 24.95], [-3.31, 3.42, 23.62], [1.65, 2.0, 23.62], [-0.81, 2.63, 23.11], [0.87, 4.5, 23.11], [-1.93, 5.52, 22.71], [-10.42, 10.46, 22.71], [-4.85, 11.92, 33.81], [-4.02, 7.56, 33.81], [-2.97, 10.06, 33.92], [-5.89, 9.42, 33.92], [-1.56, 8.64, 32.34], [-7.31, 10.84, 32.34], [-6.2, 7.97, 31.77], [-4.43, 9.74, 31.77], [-3.7, 7.23, 31.38], [-5.17, 12.24, 31.38], [-2.49, 9.57, 30.01], [-6.37, 9.9, 30.01], [-3.55, 5.31, 29.62], [-1.77, 7.08, 29.62], [-4.66, 8.2, 29.09], [-4.2, 11.28, 29.09], [-2.22, 9.3, 27.48], [-6.64, 10.17, 27.48], [-5.62, 12.71, 27.48], [-3.23, 6.77, 27.48], [-4.19, 11.27, 25.92], [-4.67, 8.2, 25.92], [-8.86, 10.62, 25.31], [-7.09, 12.39, 25.34], [-6.35, 9.88, 24.95], [-2.51, 9.6, 24.95], [-5.2, 12.16, 23.62], [-3.78, 7.2, 23.62], [-6.28, 7.98, 23.11], [-4.42, 9.66, 23.11], [-7.3, 10.78, 22.71], [-1.61, 8.64, 22.71]], "largest_force_eV_per_A": 0.018}, "notes_on_the_results": {"warnings": ["ZrSiS has few states at its Fermi level, which its faces, strain or doping can therefore move, and it's calculated without spin–orbit coupling."]}, "run_times": ["structure search with the learned potential PET-MAD and D3 (136 atoms): 308 s on 16 vCPUs (AMD EPYC).", "r²SCAN+rVV10 relaxation of a slab in our DFT code, 7 runs (64 to 136 atoms): 52 to 485 s each on 16 vCPUs (AMD EPYC, Intel Xeon).", "r²SCAN+rVV10 single point of a slab in our DFT code, 3 runs (136 atoms): 372 to 480 s each on 60 vCPUs (Intel Xeon).", "r²SCAN+rVV10 single point of a slab in our DFT code, 4 runs (64 to 72 atoms): 88 to 126 s each on 16 vCPUs (AMD EPYC, Intel Xeon)."]}